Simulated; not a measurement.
{"formula": "Bi2MgHfO6", "space_group": "P2_1/c", "property": "refractive index and optical absorption", "method": {"name": "r²SCAN with spin–orbit coupling, by independent particles, with the shift that would give HSE06's gap without the coupling, and without excitons, local fields or phonons", "program": "dft", "known_error": "In our tests it missed 15 measured gaps of compounds of Tl, Pb or Bi by 0.4 eV on average, mostly too low, and eight refractive indices were 4% too high."}, "notes": ["Each transition is smeared by 0.1 eV, which limits how well an onset is placed.", "The remaining notes are on the crystal's structure and ground state.", "With spin–orbit coupling a gap in r²SCAN is usually too narrow, so it needn't be nearer the real one than the gap without."], "structure": {"cell": {"a": 5.535, "b": 5.847, "c": 9.692, "beta": 124.5}, "sites": [["Bi", "4e", 0.241, 0.0409, 0.7506], ["Mg", "2a", 0, 0, 0], ["Hf", "2d", 0.5, 0, 0.5], ["O", "4e", 0.1339, 0.1878, 0.4473], ["O", "4e", 0.2653, 0.6951, 0.4455], ["O", "4e", 0.3642, 0.0343, 0.2507]], "relaxed_in": "r²SCAN", "starting_structure": "a calculated one from the Alexandria database"}, "values": {"refractive_index_at_long_wavelengths": 2.4, "electronic_permittivity": 5.76, "refractive_index_at_589_nm": 2.52, "refractive_index_at_589_nm_by_polarisation": {"along b": 2.48, "nearly perpendicular to the ab plane": 2.52, "at 3° from a": 2.56}, "birefringence_at_long_wavelengths": 0.071, "birefringence_at_589_nm": 0.08, "abbe_number": 15, "onset_of_direct_absorption_at_1_per_μm_eV": 3.54, "onset_above_band_gap_eV": 0.08, "onset_of_direct_absorption_at_10_per_μm_eV": 3.78, "direct_absorption_at_589_nm_per_μm": 0, "efficiency_of_an_ideal_solar_cell_0.5_μm_thick_by_direct_absorption_percent": 1.1}, "ground_state": {"method": "r²SCAN", "program": "dft", "energy_above_hull_meV_per_atom": 48, "magnetic_order": "none"}, "notes_on_the_results": {"notes": ["Every transition is moved up by 0.63 eV, which without the coupling would make the least direct gap 4.14 eV, as in HSE06. The coupling narrows r²SCAN's least direct gap by 0.63 eV, to 2.88 eV, which the shift makes 3.51 eV. It narrows r²SCAN's band gap by 0.63 eV, and the same change turns the 4.09 eV in HSE06 into 3.46 eV.", "Some polarisation reaches 1 per μm at 3.51 eV, and at 3.67 eV all of them do, a spread of 0.16 eV. The first polarisation lies at 51° from a and the last along b, 90° apart.", "Up to 11 eV, the mean ε₂, smoothed by 0.1 eV, has peaks of 5.0 at 4.2 eV, 7.0 at 5.7 eV and 7.7 at 7.6 eV.", "Without the coupling, by the same functional and shift, absorption would reach 1 per μm at 4.15 eV, which is 0.06 eV above its band gap of 4.09 eV; the spread between polarisations would be 0.17 eV; the index at 589 nm would be 2.42; the Abbe number would be 21.0; a film's efficiency would be 0.0%.", "The remaining notes are on the crystal's structure and ground state.", "Without spin–orbit coupling, a wide gap in r²SCAN of an oxide of Bi is typically within about 10% of the measured edge of absorption."]}, "run_times": {"this_property": ["r²SCAN single point (20 atoms, 36 k-points): 11 s on 4 vCPUs (AMD EPYC).", "HSE06 single point with band energies (20 atoms, 24 k-points, bands at 7 k-points): 24 s on 16 vCPUs (AMD EPYC).", "r²SCAN+SOC single point with band energies (20 atoms, 36 k-points, with a search for the band edges over many further k-points): 20 s on 16 vCPUs (AMD EPYC).", "r²SCAN+SOC single point with independent-particle optics (20 atoms, 126 k-points, 1,008-point k-mesh for the optics, 340 bands): 12 min on 16 vCPUs (AMD EPYC).", "r²SCAN single point with independent-particle optics (20 atoms, 126 k-points, 1,008-point k-mesh for the optics, 170 bands): 75 s on 16 vCPUs (AMD EPYC).", "r²SCAN single point with independent-particle optics (20 atoms, 72 k-points, 36-point k-mesh for the optics, 170 bands, k·p interpolation between the k-points): 1.7 min on 4 vCPUs (AMD EPYC).", "Together these used 3.8 vCPU-hours."]}}